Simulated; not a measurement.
{"material": "amorphous SiO₂/largely crystalline HfO₂ with an oxide layer of 50% Mo and 50% Ta", "family": "dipole layers between amorphous silica and largely crystalline hafnia", "design": {"dopant": "Mo", "codopant": "Ta", "share": 50}, "added_cations_1e14_per_cm2": {"Mo": 3.63, "Ta": 3.63}, "method": "Learned potentials made this structure. NEP89 quenched the two films, and PET-MAD relaxed them, and then, with every mass set to 25 u, melted the middle of the stack at 5000 K, held it at 3200 K for 4.5 ps, cooled it to 1400 K in 9 ps and then to 100 K, and relaxed it. r²SCAN at 500 eV (PAW, Γ point, dipole correction) then relaxed it for up to 12 steps, towards 0.12 eV/Å. Atoms tagged 0 stayed where the potentials put them, and those tagged 2 moved as one body. The undoped stacks' and crystalline oxides' values were calculated beforehand in the DFT code, with the same PAW files. A threshold shift is the vacuum step of a blank, which is the same stack with a layer of HfO₂, less this stack's.", "check_against_measurements": "This method missed its check: for six elements, differences between mean shifts were 0.32 V off, where 0.25 was allowed and predicting no change gives 0.44. That supports a large change's direction, and not its size. The other quantities are unchecked. No measured shift was compared for Mo.", "limits": "There is no silicon channel, gate metal or fixed charge, and the layer was put at the interface by hand. The potentials have no explicit long-range electrostatics. PET-MAD's energies favour large dipoles more than r²SCAN's do, so it probably exaggerates differences between layers. The slab's free faces can set its gap. The melt's height is fixed by an assumed volume for each oxide, which the added thickness mostly repeats.", "note": "This is one small glass. Its step scatters from glass to glass by 0.6 to 1.2 V, depending on the layer, so only the mean of many is a prediction. A state's shares are as the DFT code divides it among the atoms, and another division would give other shares.", "zero_of_the_shifts": "The blank only adds HfO₂ to HfO₂, which should shift nothing, yet its vacuum step lies 0.26 ± 0.05 V from that of the stack with no layer, for an unknown cause. So the zero of these shifts is unsure by about that much, and those from the blank were mostly more negative than the measured ones.", "threshold_shift_of_all_cells_V": {"mean": -0.344, "standard_error": 0.074, "cells": 125, "mean_from_the_stack_with_no_layer": -0.078}, "r2SCAN": {"vacuum_step_hafnia_less_silica_eV": -0.965, "slab_gap_eV": 1.302, "highest_filled_state_shares": {"O": 0.94, "Si": 0.0, "Hf": 0.06, "Ta": 0.0, "Mo": 0.0}, "lowest_empty_state_shares": {"O": 0.37, "Si": 0.0, "Hf": 0.01, "Ta": 0.03, "Mo": 0.59}, "threshold_shift_V": -0.71, "largest_force_left_eV_per_angstrom": 0.079, "dopants": {"Mo": {"effective_coordination_number": 4.11, "oxygen_bond_angstrom": 1.79, "share_of_its_oxygens_on_Si": 0.12, "share_of_its_oxygens_on_Hf": 0.41}, "Ta": {"effective_coordination_number": 4.74, "oxygen_bond_angstrom": 1.916, "share_of_its_oxygens_on_Si": 0.24, "share_of_its_oxygens_on_Hf": 0.35}}, "Si_O_Si_bridges": 45, "oxygens_on_one_Si": 6, "O_O_bonds": 0}, "structure_from_the_learned_potentials": {"cell_angstrom": [10.5, 10.5, 31.0], "elements": "O O O Si O O O Si Si Si O O O O Si O O O O O O O O O O Si Si O O O Si Si O Si O O Si O O O Si Si Si O Si O O Si O O O O O O O O Si O Si O O Si Si O Si O Si Si O Si O O O Hf O O Hf O O Hf O O O Hf O O Hf Hf Hf O O Hf Hf O O O Hf Hf O O O O O O O Hf O Hf Hf Hf O O O O O O O Hf O O Hf O O Hf O Hf O O O Hf Hf O Hf O O O O O O O O Hf Hf O O O Ta O Ta O O Ta O O O O O O O O O Ta O O O Mo O O Mo O O O Mo Mo", "tags": "100111011010110110000010100110101110001000001010011100100010110000110111221221111112122221112211212222122111121212221111221121111111212112222121111111111111111111111111111111", "positions_angstrom": [[6.536, 9.852, 12.635], [8.244, 7.063, 5.457], [1.873, 1.411, 7.276], [2.075, 5.924, 11.969], [10.493, 9.429, 13.17], [2.362, 6.13, 10.397], [1.326, 9.439, 7.545], [7.221, 5.598, 11.434], [9.832, 2.736, 9.862], [7.905, 9.722, 8.752], [9.906, 3.214, 15.592], [9.821, 8.393, 6.735], [7.765, 6.583, 12.584], [1.695, 4.371, 12.337], [4.308, 3.884, 6.665], [2.507, 9.409, 12.287], [5.987, 3.064, 10.085], [9.495, 9.501, 9.082], [7.973, 9.884, 5.541], [5.726, 4.216, 5.942], [7.394, 2.097, 5.809], [3.8, 10.243, 7.77], [5.801, 0.876, 14.717], [7.485, 3.846, 7.858], [7.508, 5.832, 9.819], [7.238, 3.66, 6.245], [0.405, 1.994, 7.025], [0.698, 2.676, 10.694], [8.842, 5.7, 14.912], [1.698, 5.361, 8.012], [4.899, 6.874, 12.352], [2.68, 9.256, 8.393], [3.42, 3.717, 10.729], [2.979, 0.051, 11.232], [8.501, 2.018, 10.516], [7.784, 0.582, 7.871], [1.443, 4.853, 6.481], [3.001, 4.612, 5.971], [0.987, 7.084, 12.377], [8.394, 4.509, 5.467], [8.338, 4.94, 8.716], [3.43, 1.327, 7.666], [1.965, 6.646, 8.951], [0.536, 7.417, 9.008], [5.815, 9.536, 11.212], [4.382, 4.26, 8.269], [9.482, 4.283, 9.639], [0.031, 8.687, 8.138], [7.431, 8.528, 7.714], [2.35, 9.928, 9.856], [2.552, 1.519, 11.827], [5.596, 5.603, 11.638], [0.649, 3.451, 6.388], [0.347, 5.81, 5.678], [6.919, 9.707, 10.033], [4.195, 2.248, 6.578], [9.213, 5.822, 5.993], [9.158, 5.789, 7.62], [7.171, 2.745, 11.155], [9.852, 1.128, 6.145], [1.966, 8.231, 14.47], [2.098, 3.045, 11.409], [8.248, 0.815, 6.318], [3.086, 7.684, 8.332], [8.273, 8.459, 6.298], [10.147, 2.132, 8.421], [1.324, 8.572, 12.96], [4.468, 3.294, 9.581], [3.798, 1.894, 9.138], [6.736, 0.763, 13.396], [3.077, 0.094, 14.918], [5.522, 7.362, 13.778], [9.239, 0.992, 23.267], [5.316, 9.828, 23.968], [5.119, 8.08, 11.281], [4.042, 2.686, 25.166], [5.515, 6.149, 23.656], [8.666, 10.114, 16.468], [9.648, 7.804, 22.738], [2.319, 4.183, 21.489], [8.229, 1.45, 20.661], [1.356, 9.614, 17.793], [4.774, 7.82, 19.336], [2.935, 7.711, 24.912], [2.439, 9.207, 21.305], [1.147, 4.362, 23.473], [5.409, 2.616, 23.625], [7.869, 0.949, 24.804], [0.478, 6.358, 23.455], [1.12, 4.77, 19.944], [3.355, 2.692, 20.661], [6.517, 0.288, 20.775], [2.695, 4.365, 24.775], [3.496, 9.666, 25.361], [8.916, 3.711, 22.888], [7.442, 6.726, 22.711], [0.077, 2.56, 23.732], [3.358, 0.589, 21.096], [6.114, 8.097, 24.457], [6.964, 5.936, 25.153], [3.901, 4.269, 23.13], [6.429, 4.334, 23.249], [3.678, 5.375, 20.189], [8.829, 9.47, 24.766], [1.241, 8.306, 24.003], [9.712, 5.255, 19.305], [7.891, 5.4, 20.546], [4.556, 2.688, 18.807], [7.642, 3.387, 21.187], [8.09, 7.57, 24.327], [6.686, 9.888, 18.82], [9.238, 2.619, 25.285], [8.288, 0.884, 13.882], [1.564, 2.695, 25.338], [1.665, 6.12, 25.217], [1.219, 0.703, 23.797], [5.302, 6.545, 21.61], [8.274, 7.537, 21.053], [4.979, 9.818, 21.746], [5.286, 5.783, 17.817], [10.326, 9.799, 23.204], [3.969, 7.739, 23.254], [10.332, 10.085, 21.269], [2.447, 5.536, 18.555], [6.253, 0.006, 25.543], [5.832, 5.837, 19.84], [9.622, 9.606, 18.866], [0.843, 2.559, 21.73], [10.454, 7.78, 16.409], [3.478, 7.462, 21.144], [10.309, 1.524, 20.309], [10.015, 7.128, 20.087], [8.001, 4.262, 24.651], [3.17, 3.812, 18.015], [6.532, 0.888, 23.239], [2.021, 6.267, 22.074], [0.379, 0.113, 15.58], [6.763, 2.701, 25.134], [9.394, 5.995, 24.663], [3.919, 0.89, 23.29], [4.12, 5.977, 25.175], [0.982, 9.028, 19.78], [2.794, 1.085, 24.936], [9.392, 3.437, 19.989], [2.141, 7.408, 19.508], [0.457, 5.341, 17.591], [7.203, 6.93, 14.522], [6.416, 5.106, 15.08], [9.333, 10.018, 14.619], [6.865, 7.418, 16.392], [4.856, 9.236, 16.674], [6.064, 8.366, 18.059], [4.59, 0.078, 11.066], [2.738, 6.861, 16.919], [7.729, 4.106, 11.797], [4.71, 0.809, 19.65], [5.934, 3.086, 17.138], [3.407, 6.418, 12.736], [7.605, 9.289, 21.472], [7.259, 7.265, 19.171], [8.322, 8.456, 14.427], [6.534, 4.763, 16.879], [8.46, 4.886, 17.457], [5.939, 2.336, 21.564], [10.297, 1.584, 18.159], [10.28, 10.469, 17.411], [0.99, 5.537, 15.095], [3.986, 1.404, 17.142], [9.891, 4.825, 16.022], [6.125, 3.86, 19.582], [6.461, 1.92, 12.336], [1.652, 0.606, 19.91], [1.421, 7.153, 15.791], [4.434, 0.3, 15.874]]}, "structure_after_r2SCAN": {"cell_angstrom": [10.5, 10.5, 31.0], "elements": "O O O Si O O O Si Si Si O O O O Si O O O O O O O O O O Si Si O O O Si Si O Si O O Si O O O Si Si Si O Si O O Si O O O O O O O O Si O Si O O Si Si O Si O Si Si O Si O O O Hf O O Hf O O Hf O O O Hf O O Hf Hf Hf O O Hf Hf O O O Hf Hf O O O O O O O Hf O Hf Hf Hf O O O O O O O Hf O O Hf O O Hf O Hf O O O Hf Hf O Hf O O O O O O O O Hf Hf O O O Ta O Ta O O Ta O O O O O O O O O Ta O O O Mo O O Mo O O O Mo Mo", "tags": "100111011010110110000010100110101110001000001010011100100010110000110111221221111112122221112211212222122111121212221111221121111111212112222121111111111111111111111111111111", "positions_angstrom": [[6.668, 9.807, 12.648], [8.244, 7.063, 5.457], [1.873, 1.411, 7.276], [2.186, 5.866, 11.972], [10.678, 9.294, 13.31], [2.388, 6.113, 10.389], [1.326, 9.439, 7.545], [7.351, 5.558, 11.455], [9.864, 2.73, 9.865], [7.905, 9.722, 8.752], [10.202, 3.095, 15.442], [9.821, 8.393, 6.735], [7.965, 6.494, 12.61], [1.768, 4.324, 12.344], [4.308, 3.884, 6.665], [2.62, 9.356, 12.316], [6.016, 3.008, 10.118], [9.495, 9.501, 9.082], [7.973, 9.884, 5.541], [5.726, 4.216, 5.942], [7.394, 2.097, 5.809], [3.8, 10.243, 7.77], [6.061, 0.77, 14.788], [7.485, 3.846, 7.858], [7.554, 5.836, 9.836], [7.238, 3.66, 6.245], [0.405, 1.994, 7.025], [0.749, 2.682, 10.67], [9.194, 5.628, 14.942], [1.698, 5.361, 8.012], [5.042, 6.803, 12.44], [2.68, 9.256, 8.393], [3.476, 3.698, 10.742], [3.039, 0.005, 11.252], [8.554, 1.974, 10.514], [7.784, 0.582, 7.871], [1.443, 4.853, 6.481], [3.001, 4.612, 5.971], [1.125, 7.017, 12.435], [8.394, 4.509, 5.467], [8.338, 4.94, 8.716], [3.43, 1.327, 7.666], [1.965, 6.646, 8.951], [0.536, 7.417, 9.008], [5.884, 9.501, 11.261], [4.382, 4.26, 8.269], [9.49, 4.267, 9.624], [0.031, 8.687, 8.138], [7.431, 8.528, 7.714], [2.387, 9.905, 9.876], [2.586, 1.476, 11.816], [5.74, 5.56, 11.691], [0.649, 3.451, 6.388], [0.347, 5.81, 5.678], [6.938, 9.687, 10.04], [4.195, 2.248, 6.578], [9.213, 5.822, 5.993], [9.158, 5.789, 7.62], [7.23, 2.694, 11.168], [9.852, 1.128, 6.145], [2.245, 8.082, 14.502], [2.148, 3.01, 11.406], [8.248, 0.815, 6.318], [3.086, 7.684, 8.332], [8.273, 8.459, 6.298], [10.147, 2.132, 8.421], [1.515, 8.471, 13.056], [4.508, 3.276, 9.58], [3.798, 1.894, 9.138], [6.943, 0.69, 13.432], [3.44, -0.221, 15.011], [5.712, 7.199, 13.877], [9.689, 0.6, 23.283], [5.765, 9.436, 23.984], [5.221, 8.039, 11.396], [4.491, 2.294, 25.181], [5.964, 5.757, 23.671], [9.226, 9.92, 16.612], [10.112, 7.407, 22.733], [2.726, 3.803, 21.495], [8.712, 1.094, 20.704], [1.853, 9.292, 17.675], [5.169, 7.497, 19.358], [3.384, 7.319, 24.928], [2.91, 8.848, 21.292], [1.597, 3.97, 23.488], [5.858, 2.224, 23.641], [8.318, 0.557, 24.819], [0.927, 5.966, 23.471], [1.539, 4.441, 19.944], [3.82, 2.345, 20.679], [7.005, -0.066, 20.838], [3.144, 3.972, 24.79], [3.945, 9.274, 25.376], [9.373, 3.329, 22.897], [7.901, 6.327, 22.729], [0.526, 2.168, 23.748], [3.841, 0.224, 21.121], [6.564, 7.705, 24.473], [7.413, 5.544, 25.168], [4.351, 3.877, 23.145], [6.879, 3.942, 23.264], [4.101, 5.049, 20.196], [9.278, 9.078, 24.781], [1.69, 7.914, 24.018], [10.141, 4.904, 19.274], [8.368, 5.042, 20.541], [4.982, 2.363, 18.868], [8.124, 3.021, 21.192], [8.54, 7.178, 24.342], [7.161, 9.548, 18.889], [9.687, 2.227, 25.301], [8.492, 0.767, 13.927], [2.014, 2.302, 25.353], [2.115, 5.728, 25.232], [1.668, 0.311, 23.813], [5.759, 6.175, 21.617], [8.728, 7.168, 21.085], [5.445, 9.443, 21.76], [5.73, 5.457, 17.835], [10.776, 9.407, 23.22], [4.418, 7.347, 23.27], [10.86, 9.714, 21.301], [2.867, 5.222, 18.559], [6.702, -0.386, 25.559], [6.273, 5.471, 19.855], [10.239, 9.804, 18.952], [1.287, 2.168, 21.713], [10.839, 7.428, 16.514], [3.913, 7.09, 21.166], [10.76, 1.141, 20.206], [10.413, 6.83, 19.991], [8.451, 3.87, 24.666], [3.628, 3.512, 18.051], [6.982, 0.495, 23.254], [2.46, 5.88, 22.091], [0.72, 0.139, 15.5], [7.212, 2.309, 25.149], [9.843, 5.603, 24.678], [4.368, 0.497, 23.305], [4.57, 5.585, 25.19], [1.457, 8.75, 19.771], [3.244, 0.693, 24.952], [9.825, 3.064, 19.931], [2.562, 7.076, 19.506], [0.87, 4.963, 17.547], [7.446, 6.766, 14.552], [6.778, 4.898, 15.044], [9.527, 9.921, 14.726], [7.224, 7.143, 16.444], [5.32, 9.001, 16.717], [6.477, 8.058, 18.13], [4.653, 0.035, 11.098], [3.147, 6.541, 16.9], [7.823, 4.052, 11.776], [5.195, 0.473, 19.68], [6.349, 2.79, 17.108], [3.54, 6.318, 12.733], [8.091, 8.923, 21.536], [7.656, 6.934, 19.222], [8.455, 8.403, 14.505], [6.94, 4.464, 16.839], [8.855, 4.633, 17.422], [6.424, 1.959, 21.573], [11.125, 1.528, 18.063], [10.987, 10.423, 17.333], [1.377, 5.362, 15.026], [4.304, 1.108, 17.238], [10.269, 4.681, 15.965], [6.58, 3.506, 19.598], [6.615, 1.865, 12.399], [2.183, 0.247, 19.89], [1.818, 6.931, 15.818], [4.794, 0.044, 15.958]]}, "run_times": ["melt and quench of 2 cells with the learned potential PET-MAD, 64 runs (174 atoms): 3,138 to 5,772 s each on 4 vCPUs (AMD EPYC, Intel Xeon).", "r²SCAN relaxation, 128 runs (174 atoms): 139 to 947 s each on 16 vCPUs (AMD EPYC, Intel Xeon).", "HSE06 single point, 4 runs (174 atoms): 534 to 1,585 s each on 16 vCPUs (AMD EPYC, Intel Xeon)."]}